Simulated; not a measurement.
{"formula": "NiPd4In5", "space_group": "P4/mmm", "property": "optical response and colour of a metal", "method": {"name": "r²SCAN", "program": "dft", "known_error": "In our tests on 21 metals, its reflectance near 633 nm missed the measured one by 4 percentage points in the median, but by 19 to 28 in copper, TiN and AuAl₂, and in an earlier test by 38 in VN."}, "notes": ["The spectrum is that of independent particles, without local fields or spin–orbit coupling. The free electrons' damping isn't calculated, but taken as 0.1 eV. The transitions between bands are smeared by 0.1 eV, and their lifetimes, which would smooth peaks and dips, are left out.", "A reflectance is a flat surface's at normal incidence, and the colour is that of its mirror reflection in daylight. They and ε are means over polarisations. The film is free-standing and has that mean ε, and the sunlight is AM1.5G. The sphere is far smaller than the wavelength, and a value for a range is a mean over photon energy.", "The lowest plasmon is taken as the first energy at which ε₁ rises through zero with an ε₂ under 2, or under 5 if that zero is sharp. The strongest peak of energy loss can lie far higher. Over 8 eV ε₁ often grazes zero, so the plasmon can be many eV wide, and another zero could have counted. Its energy hasn't been tested against measurement."], "structure": {"cell": {"a": 3.224, "c": 16.337}, "sites": [["Ni", "1a", 0, 0, 0], ["Pd", "2g", 0, 0, 0.1934], ["Pd", "2g", 0, 0, 0.3977], ["In", "1d", 0.5, 0.5, 0.5], ["In", "2h", 0.5, 0.5, 0.0919], ["In", "2h", 0.5, 0.5, 0.2958]], "relaxed_in": "r²SCAN", "starting_structure": "a calculated one from the Alexandria database"}, "values": {"unscreened_plasma_energy_of_free_electrons_eV": 7.4, "least_unscreened_plasma_energy_over_polarisations_eV": 7.02, "polarisation_of_plasmon_and_onset": "none, as they are those of the mean ε", "lowest_plasmon_eV": 11.68, "interband_onset_eV": null, "reflectance_percent": {"450 nm": 43, "550 nm": 44, "633 nm": 45, "650 nm": 47}, "permittivity_at_633_nm": {"ε1": -2.0, "ε2": 8.5}, "interband_ε2": {"0.5 eV": 11, "0.75 eV": 3.6, "1 eV": 2.2, "1.25 eV": 2.3, "1.5 eV": 3.8, "2 eV": 8.2, "3 eV": 9.8, "5 eV": 8.2}, "plasmonic_quality_−ε1/ε2_at_633_nm": 0.23, "colour_CIELAB": {"L*": 73, "a*": 0, "b*": 1, "C*": 1}, "sunlight_absorbed_by_an_opaque_piece_percent": 33, "daylight_through_a_10_nm_film_percent": 40, "width_of_hyperbolic_range_eV": 0.0, "absorption_of_a_small_sphere_in_water_um2_per_um3": {"400 to 700 nm": 25, "700 to 1350 nm": 6.8}, "mean_interband_ε2_from_800_to_2500_nm": 3.6}, "ground_state": {"method": "r²SCAN", "program": "dft", "energy_above_hull_meV_per_atom": 35, "magnetic_order": "none"}, "notes_on_the_results": {"notes": ["The free electrons' plasma energy is 7.40 eV (7.6 across c and 7.0 along c). The mean ε₁ first rises through zero at 3.55 eV, but with an ε₂ of 7.9 that is too damped to count as a plasmon. The lowest zero that is sharp, or has little loss, is the plasmon at 11.68 eV.", "Up to 8 eV, the mean ε₂ of the transitions between bands has local peaks of 10 at 2.4 eV and 9.0 at 4.6 eV. It is already over 1 at 0.3 eV, the lowest energy that is looked at, so no onset is given. A clear window, in which it stays under 1 just above the plasmon, is looked for only where the plasmon lies under 5 eV.", "At 633 nm, depending on the polarisation, it reflects 46% across c and 44% along c, a contrast of 2 points.", "Between 0.5 and 5 eV, a small sphere of it in water absorbs with its most prominent peak at 1.82 eV, where its cross-section for each volume is 27 μm² per μm³ and ε is −4.0 + 7.2i. By 5 eV that cross-section has risen further, to 53. The sphere's plasmon needs ε₁ near −3.5 and a small ε₂.", "From 5.00 eV to 5.37 eV, ε₁ is negative for one polarisation and positive for another, and that is the widest of several such stretches. But to count as hyperbolic it has to be larger in size than ε₂ in both, and no such range is 0.05 eV wide. Within that stretch it comes nearest at 5.16 eV, where ε is 0.49 + 7.9i across c and −0.32 + 8.0i along c."]}, "run_times": {"this_property": ["r²SCAN single point with independent-particle optics (10 atoms, 392 k-points, 156 bands, k·p interpolation between the k-points): 3.3 min on 4 vCPUs (Intel Xeon)."]}}